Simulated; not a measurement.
{"formula": "CoNiSi", "space_group": "Pnma", "property": "vacancy", "of": {"defect": "Si vacancy", "charge": 0}, "method": {"name": "r²SCAN supercell, relaxed in a fixed cell", "program": "dft", "known_error": "In 25 pure metals the vacancy's energy was 0.3 eV from the measured one on average and up to 1.1 eV off; no alloy or metallic compound was checked, and of magnetic compounds only two oxides, whose O vacancies were 0.3 and 0.9 eV too high."}, "notes": ["It is in an antiferromagnetic supercell of 96 atoms that repeats every 9.3 Å.", "In the compound the chemical potential of Si is at most its element's, and wherever it is lower, the vacancy costs less by as much.", "The remaining notes are on the crystal's structure and ground state.", "r²SCAN puts the magnetic metals Cr, Fe and Co too low in energy beside many of their compounds, so one that has been made can seem unstable, most of all where that element is among its competing phases.", "r²SCAN can give a metal moments that are too large, or that the real one lacks, and can choose the wrong order."], "caution": "The crystal's structure or ground state is in some doubt; see the notes after the results.", "structure": {"cell": {"a": 4.907, "b": 3.7, "c": 7.031}, "sites": [["Co", "4c", 0.0405, 0.25, 0.2119], ["Ni", "4c", 0.1727, 0.25, 0.561], ["Si", "4c", 0.2077, 0.25, 0.8875]], "relaxed_in": "r²SCAN", "starting_structure": "a calculated one from the Materials Project"}, "values": {"formation_energy_with_its_atom_put_in_its_element_eV": 2.58, "the_same_with_no_atom_moved_eV": 2.77, "element_as": "Si (space group Fd-3m)", "change_of_net_moment_muB": 0.6}, "ground_state": {"method": "r²SCAN", "program": "dft", "energy_above_hull_meV_per_atom": 6, "magnetic_order": "antiferromagnetic", "kind_of_order_is_decided_in_this_method": false}, "notes_on_the_results": {"notes": ["Relaxing moves the nearest atoms: 5 Ni by between 0.12 Å inwards and 0.01 Å outwards; 5 Co by 0.01 Å outwards on average.", "A learned potential (PET-OMat) gave DFT its first guess, and found no other low minimum by pushing the atoms around this vacancy.", "The remaining notes are on the crystal's structure and ground state.", "The magnetic order is undecided, since the lowest states are too close to rank with confidence."]}, "run_times": {"this_property": ["The learned potential PET-OMat, relaxations of a supercell with a vacancy (95 atoms, 1 defect position): 28 s on 16 vCPUs (Intel Xeon).", "r²SCAN relaxation in a fixed cell, 2 runs (15 k-points, spin-polarised): 2.0 min (96 atoms, 4 steps) and 4.1 min (95 atoms, 5 steps) on 16 vCPUs.", "r²SCAN single point (24 atoms, 576 k-points, spin-polarised): 51 s on 16 vCPUs (AMD EPYC).", "r²SCAN single point (24 atoms, 60 k-points, spin-polarised): 24 s on 4 vCPUs (Intel Xeon 6975P-C).", "r²SCAN single point (95 atoms, 15 k-points, spin-polarised): 3.0 min on 16 vCPUs (AMD EPYC).", "r²SCAN single point (95 atoms, 144 k-points, spin-polarised): 29 min on 32 vCPUs (Intel Xeon).", "Together these used 19 vCPU-hours.", "Its runs, timed or not, include those on the perfect crystal, but not any shared ones behind its element's energy."]}}